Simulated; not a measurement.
{"film": "amorphous Zr₂Al₂O₇", "guest": "Re", "method": "Plane-wave PAW DFT in our DFT code, at Γ, in fixed periodic cells with one added atom of the guest. Many starts were proposed by a learned potential, and r²SCAN found every structure here, with a cutoff of 330 eV, coarse grids and a held total spin. Energies are single points at those structures, with a free spin and the program's search for lower electronic states, in r²SCAN, r²SCAN+rVV10 and PBEsol at 570 eV, and in HSE06 and DD-PBE0 at 510 eV. (The cutoffs are smooth, and the program's warnings quote their upper ends, 10% higher.) Another method may prefer another site, spin or path than r²SCAN's. DD-PBE0 is PBE0 with 1/ε∞ of exact exchange, here 0.26. A full shell with a wide gap was tested for a magnetic state only in r²SCAN. There is no spin–orbit coupling, and no thermal or zero-point term. A cell's highest filled and lowest empty Kohn–Sham levels are given where they lie at the guest, shifted for its images, which can put them outside the gap.", "cells": "The film is modelled by 6 periodic cells, with no surface, which were chosen from 8 for a low energy and a wide gap. First the learned potential PET-MAD-S 1.6 quenched them from the melt at a median rate of about 60 K/ps, with springs to keep hot anions from pairing. r²SCAN, in an earlier build of our DFT code, then aged each by keeping whichever of over 100 local disturbances lowered it, and r²SCAN+rVV10 relaxed it to zero stress. This record uses 2 of them.", "check_against_measurements": "We found no measured energy of solution or charge level to check these against. Ten ions' bonds in silica, two silicate glasses and As₂Se₃ were a mean of 3.7% from those in X-ray absorption, and mostly too long, which missed our mark of 3%. The measured ions have compensating charges nearby, which these lack, and six are in a glass of another composition.", "known_errors": "Cells scatter by a median 0.14 eV, and in 10 trials another seed's first search moved the stablest energy by a mean of 0.15 eV (each about 6% of a typical one), and at worst by 0.65 eV. In cells four times as large, 9 energies at charge +1 moved by a mean of 0.02 eV (about 1%), 16 at +2 by 0.10 eV (2%), and 10 at higher charges by 0.25 eV (5%), and at worst by 0.53 eV. About a tenth of charged sites have a potential that is centred away from the guest, and can be further off. VASP's r²SCAN, at the same structures, differed from 21 energies of solution by a mean of 0.04 eV (1.5%). A search twice as hard found a site over 0.1 eV lower for 16 of 81 charges, and ended that much higher for 3. Real films have rarer and deeper sites, and other defects, than a few small cells do, and their density may differ.", "film_alone": {"atoms_in_a_cell": {"Al": 20, "O": 70, "Zr": 20}, "density_g_per_cm3": 4.74, "r²SCAN_permittivity_at_Γ_as_a_median_of_three_cells": {"static": 15.85, "optical": 3.91}, "gap_at_Γ_eV": {"r²SCAN": 4.27, "r²SCAN+rVV10": 4.26, "PBEsol": 3.74, "HSE06": 5.4, "DD-PBE0": 6.26}}, "definitions": "An energy of solution is that of moving one atom from its own crystal (hcp Re, relaxed in each semilocal method on a dense mesh), or from the vacuum, to the lowest site found in a cell. Any electrons go to or from the middle of that method's gap. A real contact sets another Fermi level, and each eV higher adds the charge × 1 eV, so a negative energy needn't mean that the metal dissolves. A charge is the whole cell's, and needn't be the guest's oxidation state. Its images are corrected by Kumagai and Oba's scheme. Charges from 0 to +6 were tried. A learned potential relaxed over 100 starts in a cell, in its voids and its bonds, and at each charge r²SCAN relaxed the lowest few and some others. In cell 1 r²SCAN also started from low sites found there for Ni and In. In cell 2 r²SCAN also started from low sites found there for Sb, Cd and Mn. The guest replaces no atom, so a slow reaction with the film could end lower. A charge has values only if r²SCAN leaves no loose electron, hole or spin in the film in at least half of the cells, though the film's own bonds may take up or give a pair of electrons. A level under 0 or over the gap lies in a band. Two of the film's atoms count as bonded up to 0.33 Å over their covalent radii's sum, unless both are Si, Ge, B or P and they share two or more N, O or C neighbours. A bond is listed as broken or made only if their distance also changes by over 0.5 Å, and a metal's contacts with metals, Si or Ge aren't listed.", "stablest_charge_at_mid-gap": {"r²SCAN": "+4", "r²SCAN+rVV10": "+4", "PBEsol": "+3", "HSE06": "+4", "DD-PBE0": "+4"}, "its_mean_energy_of_solution_eV": {"from_its_crystal": {"r²SCAN": 2.74, "r²SCAN+rVV10": 2.65, "PBEsol": 2.93}, "from_the_free_atom": {"r²SCAN": -4.76, "r²SCAN+rVV10": -5.31, "PBEsol": -5.86, "HSE06": -5.18, "DD-PBE0": -5.27}}, "references'_moments_μB": {"the_free_atom": 5.0}, "mean_charge_levels_over_the_valence_edge_eV": {"r²SCAN": {"+6/+5": 0.59, "+5/+4": 1.28, "+4/+3": 2.19, "+3/+2": 2.35, "+2/+1": 2.82, "+1/0": 3.29}, "r²SCAN+rVV10": {"+6/+5": 0.59, "+5/+4": 1.28, "+4/+3": 2.13, "+3/+2": 2.37, "+2/+1": 2.83, "+1/0": 3.28}, "PBEsol": {"+6/+5": 0.65, "+5/+4": 1.33, "+4/+3": 1.65, "+3/+2": 2.08, "+2/+1": 2.38, "+1/0": 2.9}, "HSE06": {"+6/+5": 1.12, "+5/+4": 1.85, "+4/+2": 3.11, "+2/+1": 3.6, "+1/0": 4.17}, "DD-PBE0": {"+6/+5": 1.53, "+5/+4": 2.28, "+4/+2": 3.57, "+2/+1": 4.06, "+1/0": 4.65}}, "methods_agree_on": {"the_stablest_charge": false, "the_sign_from_its_crystal": true, "the_sign_from_the_free_atom": true}, "by_charge": {"0": {"mean_from_its_crystal_eV": {"r²SCAN": 4.85, "r²SCAN+rVV10": 4.75, "PBEsol": 4.68}, "mean_from_the_free_atom_eV": {"r²SCAN": -2.65, "r²SCAN+rVV10": -3.21, "PBEsol": -4.11, "HSE06": -1.99, "DD-PBE0": -1.95}, "r²SCAN_lowest_sites": {"cell 1": {"film's_bonds_changed": {"broken": {"Al–O": 1, "Zr–O": 1}, "made": {"Al–O": 1, "Zr–O": 1}}, "neighbours_Å": "O 2.07, O 2.09, O 2.10, O 2.13, Zr 2.51, O 2.72", "guest's_Bader_charge_e": 0.65, "cell's_moment_μB": 1.0, "guest's_Hirshfeld_moment_μB": 0.88, "highest_filled_level": {"over_the_film's_valence_edge_eV": 2.42, "share_on_the_guest": 0.46}, "lowest_empty_level": {"over_the_film's_valence_edge_eV": 4.05, "share_on_the_guest": 0.42}, "atoms_within_3.6_Å_of_the_guest_xyz": "O -1.76 0.94 0.58; O 0.25 0.55 -2.00; O 0.12 -0.54 2.03; O 1.65 -1.33 -0.28; Zr -1.84 0.79 -1.51; Al 1.35 -1.74 1.44; O 2.38 1.19 -0.55; O 0.36 2.65 0.90; Zr 0.82 2.46 -1.25; Zr -1.61 -1.88 1.49; Al 0.99 1.89 2.33; O -1.29 2.81 -1.27; O 0.26 -3.04 1.43; O -0.68 -3.22 -1.35; O 0.30 -1.77 -3.10; O 2.60 1.20 2.16; O -3.27 -1.49 0.18"}, "cell 2": {"from_its_crystal_eV": 4.78, "film's_bonds_changed": {"broken": {"Al–O": 2, "Zr–O": 1}}, "neighbours_Å": "O 2.03, O 2.05, O 2.07, O 2.12, O 2.57, Zr 2.71, Zr 2.73", "guest's_Bader_charge_e": 0.64, "cell's_moment_μB": 1.0, "guest's_Hirshfeld_moment_μB": 0.77, "highest_filled_level": {"over_the_film's_valence_edge_eV": 2.71, "share_on_the_guest": 0.5}, "lowest_empty_level": {"over_the_film's_valence_edge_eV": 3.95, "share_on_the_guest": 0.48}, "atoms_within_3.6_Å_of_the_guest_xyz": "O 1.10 -0.35 1.67; O 1.59 -0.61 -1.15; O -1.70 0.10 1.17; O -0.90 0.22 -1.90; O 0.32 -2.53 0.35; Zr 1.33 1.70 1.54; Zr -1.79 -1.98 0.45; Zr -0.98 2.29 -1.13; Al 1.90 -2.00 -0.17; Al 0.68 -0.20 -2.69; O 0.48 3.15 0.14; O -1.62 -2.34 -1.71; O -0.27 2.02 2.72; O -3.27 -0.77 -0.79; Al -2.43 -0.82 -2.41; Al -3.44 0.52 0.55; Al -1.87 1.00 2.85; O -3.03 1.84 -0.53"}}}, "+1": {"mean_from_its_crystal_eV": {"r²SCAN": 3.7, "r²SCAN+rVV10": 3.6, "PBEsol": 3.65}, "mean_from_the_free_atom_eV": {"r²SCAN": -3.81, "r²SCAN+rVV10": -4.36, "PBEsol": -5.14, "HSE06": -3.47, "DD-PBE0": -3.46}, "r²SCAN_lowest_sites": {"cell 1": {"charge_correction_in_that_eV": 0.09, "film's_bonds_changed": {"made": {"Al–O": 1, "Zr–O": 1}}, "neighbours_Å": "O 2.07, O 2.07, O 2.13, O 2.16, O 2.18, O 2.21, Zr 2.56", "guest's_Bader_charge_e": 1.05, "cell's_moment_μB": 0, "highest_filled_level": {"over_the_film's_valence_edge_eV": 1.86, "share_on_the_guest": 0.45}, "atoms_within_3.6_Å_of_the_guest_xyz": "O 0.02 0.38 -2.03; O -1.95 0.33 0.61; O 0.15 -0.57 2.05; O 1.33 -1.66 -0.39; O 0.03 1.99 0.90; O 2.00 0.81 -0.46; Zr -2.04 0.47 -1.48; Al 1.16 -1.93 1.39; Zr 0.57 2.28 -1.33; Al 0.69 1.29 2.42; Zr -1.80 -2.01 1.44; O -1.54 2.53 -1.24; O 2.42 0.90 2.19; O 0.01 -3.18 1.44; Zr 3.29 -0.85 -1.12"}, "cell 2": {"from_its_crystal_eV": 3.37, "charge_correction_in_that_eV": 0.03, "film's_bonds_changed": {"broken": {"Al–O": 7, "Zr–O": 8}, "made": {"Al–O": 7, "Zr–O": 7}}, "neighbours_Å": "O 1.98, O 2.03, O 2.04, O 2.24, O 2.52", "guest's_Bader_charge_e": 1.06, "cell's_moment_μB": 2.0, "guest's_Hirshfeld_moment_μB": 1.7, "highest_filled_level": {"over_the_film's_valence_edge_eV": 2.22, "share_on_the_guest": 0.5}, "atoms_within_3.6_Å_of_the_guest_xyz": "O -0.40 -1.87 -0.48; O 0.92 1.73 -0.53; O -0.04 1.20 1.64; O 0.61 -0.30 -2.14; O -1.96 1.30 -0.90; Zr 1.69 -2.00 -1.03; Zr -0.94 -0.02 2.85; Al 0.46 2.83 1.15; Al 2.05 0.95 -2.11; O 2.06 -2.13 1.05; Zr -0.48 2.87 -1.79; Zr -1.39 -3.02 0.82; Al -3.21 1.16 0.31; O 3.11 -0.43 -1.43; O -2.99 0.27 1.88"}}}, "+2": {"mean_from_its_crystal_eV": {"r²SCAN": 3.01, "r²SCAN+rVV10": 2.9, "PBEsol": 3.13}, "mean_from_the_free_atom_eV": {"r²SCAN": -4.5, "r²SCAN+rVV10": -5.06, "PBEsol": -5.65, "HSE06": -4.37, "DD-PBE0": -4.4}, "r²SCAN_lowest_sites": {"cell 1": {"charge_correction_in_that_eV": 0.39, "film's_bonds_changed": {"broken": {"Zr–O": 3}, "made": {"Al–O": 1, "Zr–O": 2}}, "neighbours_Å": "O 1.97, O 2.02, O 2.11, O 2.12, O 2.13, O 2.16, Zr 2.61", "guest's_Bader_charge_e": 1.49, "cell's_moment_μB": 1.0, "guest's_Hirshfeld_moment_μB": 0.76, "highest_filled_level": {"over_the_film's_valence_edge_eV": 1.72, "share_on_the_guest": 0.43}, "lowest_empty_level": {"over_the_film's_valence_edge_eV": 2.92, "share_on_the_guest": 0.5}}, "cell 2": {"from_its_crystal_eV": 2.63, "charge_correction_in_that_eV": 0.22, "film's_bonds_changed": {"broken": {"Al–O": 7, "Zr–O": 7}, "made": {"Al–O": 6, "Zr–O": 7}}, "neighbours_Å": "O 1.97, O 1.98, O 2.06, O 2.13, O 2.52", "guest's_Bader_charge_e": 1.42, "cell's_moment_μB": 3.0, "guest's_Hirshfeld_moment_μB": 2.31, "highest_filled_level": {"over_the_film's_valence_edge_eV": 1.99, "share_on_the_guest": 0.5}, "lowest_empty_level": {"over_the_film's_valence_edge_eV": 3.46, "share_on_the_guest": 0.33}, "atoms_within_3.6_Å_of_the_guest_xyz": "O 0.85 1.73 -0.42; O -0.47 -1.91 -0.22; O -0.19 1.02 1.78; O 0.53 -0.34 -2.03; O -2.04 1.20 -0.84; Zr 1.63 -2.05 -0.95; Al 0.32 2.70 1.28; Al 2.00 0.88 -2.10; O 1.97 -2.20 1.12; Zr -0.56 2.82 -1.72; O 3.06 -0.49 -1.42; Zr -1.05 -0.04 3.24; Al -3.28 1.11 0.39; O -2.97 0.24 1.97"}}}, "+3": {"mean_from_its_crystal_eV": {"r²SCAN": 2.79, "r²SCAN+rVV10": 2.66, "PBEsol": 2.93}, "mean_from_the_free_atom_eV": {"r²SCAN": -4.71, "r²SCAN+rVV10": -5.3, "PBEsol": -5.86, "HSE06": -4.72, "DD-PBE0": -4.78}, "r²SCAN_lowest_sites": {"cell 1": {"charge_correction_in_that_eV": 0.88, "film's_bonds_changed": {"broken": {"Zr–O": 3}, "made": {"Al–O": 1, "Zr–O": 2}}, "neighbours_Å": "O 1.96, O 2.01, O 2.06, O 2.10, O 2.10, O 2.10, Zr 2.70", "guest's_Bader_charge_e": 1.79, "cell's_moment_μB": 2.0, "guest's_Hirshfeld_moment_μB": 1.4, "highest_filled_level": {"over_the_film's_valence_edge_eV": 1.12, "share_on_the_guest": 0.5}, "lowest_empty_level": {"over_the_film's_valence_edge_eV": 2.39, "share_on_the_guest": 0.47}, "atoms_within_3.6_Å_of_the_guest_xyz": "O 1.23 -1.53 -0.08; O -0.05 1.03 -1.72; O -0.21 -0.30 2.03; O -1.57 1.36 0.30; O 0.95 1.78 0.58; O -0.85 -1.34 -1.38; Zr 2.14 1.18 -1.14; Al -2.98 -0.03 0.16; Al -1.34 0.01 -2.68; Zr -0.51 2.99 -0.95; Zr 1.14 -2.04 -2.20; Zr -1.44 1.69 2.43; Al 1.12 -0.95 3.01; Zr -1.73 -1.93 2.18; O -2.73 -0.05 2.03; O -2.86 -1.88 0.36; O 3.47 -0.27 -0.28; O -3.06 0.10 -1.68; O 2.32 0.36 2.71"}, "cell 2": {"from_its_crystal_eV": 2.14, "charge_correction_in_that_eV": 0.56, "film's_bonds_changed": {"broken": {"Al–O": 4, "Zr–O": 8}, "made": {"Al–O": 4, "Zr–O": 9}}, "neighbours_Å": "O 1.99, O 2.04, O 2.06, O 2.07, O 2.15, O 2.16", "guest's_Bader_charge_e": 1.88, "cell's_moment_μB": 2.0, "guest's_Hirshfeld_moment_μB": 1.56, "highest_filled_level": {"over_the_film's_valence_edge_eV": 1.78, "share_on_the_guest": 0.52}, "lowest_empty_level": {"over_the_film's_valence_edge_eV": 3.06, "share_on_the_guest": 0.52}, "atoms_within_3.6_Å_of_the_guest_xyz": "O 0.94 1.22 -1.25; O -1.41 1.38 0.49; O 1.76 -1.03 -0.34; O 1.11 0.32 1.72; O -1.46 0.03 -1.58; O -0.80 -1.45 1.39; Zr 0.63 -2.65 0.42; Al -2.56 1.22 -0.84; Zr 2.75 0.28 -1.87; Zr 0.23 -1.10 3.22; Zr 3.17 -0.62 1.22; Al -1.28 -0.57 -3.20; O 3.25 1.38 0.58; Zr -1.76 2.08 2.32"}}}, "+4": {"mean_from_its_crystal_eV": {"r²SCAN": 2.74, "r²SCAN+rVV10": 2.65, "PBEsol": 3.14}, "mean_from_the_free_atom_eV": {"r²SCAN": -4.76, "r²SCAN+rVV10": -5.31, "PBEsol": -5.64, "HSE06": -5.18, "DD-PBE0": -5.27}, "r²SCAN_lowest_sites": {"cell 1": {"charge_correction_in_that_eV": 1.45, "film's_bonds_changed": {"broken": {"Al–O": 9, "Zr–O": 8}, "made": {"Al–O": 11, "Zr–O": 5}}, "neighbours_Å": "O 1.98, O 2.02, O 2.02, O 2.05, O 2.06, O 2.13", "guest's_Bader_charge_e": 2.3, "cell's_moment_μB": 3.0, "guest's_Hirshfeld_moment_μB": 2.28, "highest_filled_level": {"over_the_film's_valence_edge_eV": 0.33, "share_on_the_guest": 0.56}, "lowest_empty_level": {"over_the_film's_valence_edge_eV": 2.49, "share_on_the_guest": 0.59}, "atoms_within_3.6_Å_of_the_guest_xyz": "O 1.00 -1.21 1.22; O -0.16 -1.27 -1.56; O 1.89 0.53 -0.47; O -0.96 1.15 -1.39; O -1.98 -0.20 0.51; O 0.46 1.51 1.43; Al 2.66 -0.71 0.67; Al -2.65 0.64 -0.96; O 1.69 0.35 -2.99; Zr -0.37 -0.36 -3.42; Al 0.31 -3.04 -1.62; Al 0.33 1.20 3.25; Zr 2.42 2.45 0.63; Zr 0.25 2.63 -2.31"}, "cell 2": {"from_its_crystal_eV": 2.09, "charge_correction_in_that_eV": 1.22, "film's_bonds_changed": {"broken": {"Al–O": 4, "Zr–O": 9}, "made": {"Al–O": 4, "Zr–O": 8}}, "neighbours_Å": "O 1.95, O 1.98, O 2.04, O 2.05, O 2.08, O 2.12", "guest's_Bader_charge_e": 2.27, "cell's_moment_μB": 3.0, "guest's_Hirshfeld_moment_μB": 2.2, "highest_filled_level": {"over_the_film's_valence_edge_eV": 0.75, "share_on_the_guest": 0.54}, "lowest_empty_level": {"over_the_film's_valence_edge_eV": 2.51, "share_on_the_guest": 0.56}, "atoms_within_3.6_Å_of_the_guest_xyz": "O 0.96 1.16 -1.24; O -1.37 1.36 0.45; O 1.10 0.28 1.70; O 1.66 -1.15 -0.34; O -0.69 -1.53 1.22; O -1.42 -0.06 -1.57; Al -2.56 1.15 -0.87; Zr 0.69 -2.90 0.48; Zr 2.76 0.17 -1.88; Zr 0.27 -1.18 3.21; Zr 3.17 -0.72 1.21; Al -1.25 -0.67 -3.21; Zr -1.74 2.00 2.33; O 3.25 1.29 0.58; Al 1.34 2.77 -1.86"}}}, "+5": {"mean_from_its_crystal_eV": {"r²SCAN": 3.6, "r²SCAN+rVV10": 3.5, "PBEsol": 3.68}, "mean_from_the_free_atom_eV": {"r²SCAN": -3.91, "r²SCAN+rVV10": -4.46, "PBEsol": -5.11, "HSE06": -4.34, "DD-PBE0": -4.42}, "r²SCAN_lowest_sites": {"cell 1": {"charge_correction_in_that_eV": 2.11, "film's_bonds_changed": {"broken": {"Al–O": 12, "Zr–O": 10}, "made": {"Al–O": 14, "Zr–O": 7}}, "neighbours_Å": "O 1.87, O 1.91, O 1.92, O 2.01, O 2.05, O 2.27", "guest's_Bader_charge_e": 2.61, "cell's_moment_μB": 2.0, "guest's_Hirshfeld_moment_μB": 1.48, "highest_filled_level": {"over_the_film's_valence_edge_eV": 0.4, "share_on_the_guest": 0.54}, "lowest_empty_level": {"over_the_film's_valence_edge_eV": 1.44, "share_on_the_guest": 0.51}, "atoms_within_3.6_Å_of_the_guest_xyz": "O -1.61 -0.20 0.92; O 0.03 -1.24 -1.44; O 1.78 0.65 -0.25; O 1.06 -1.24 1.16; O -0.82 1.15 -1.49; O 0.45 1.56 1.58; Al 2.73 -0.69 0.64; Zr -0.16 -0.44 -3.41; O 1.93 0.58 -2.79; Zr 0.64 2.47 -2.40; Al 0.54 -3.09 -1.58; Zr 2.49 2.47 0.73; Zr -2.78 -2.00 1.08"}, "cell 2": {"from_its_crystal_eV": 3.06, "charge_correction_in_that_eV": 2.02, "film's_bonds_changed": {"broken": {"Al–O": 5, "Zr–O": 10}, "made": {"Al–O": 6, "Zr–O": 8}}, "neighbours_Å": "O 1.86, O 1.91, O 1.93, O 2.06, O 2.07, O 2.08", "guest's_Bader_charge_e": 2.61, "cell's_moment_μB": 2.0, "guest's_Hirshfeld_moment_μB": 1.47, "highest_filled_level": {"over_the_film's_valence_edge_eV": 0.19, "share_on_the_guest": 0.53}, "lowest_empty_level": {"over_the_film's_valence_edge_eV": 1.25, "share_on_the_guest": 0.53}, "atoms_within_3.6_Å_of_the_guest_xyz": "O -1.36 1.22 0.37; O 1.03 1.07 -1.19; O -0.56 -1.52 1.06; O 1.14 0.26 1.69; O -1.33 -0.17 -1.58; O 1.68 -1.19 -0.33; Al -2.64 1.02 -1.15; Zr 0.79 -3.01 0.45; Zr 2.86 0.06 -1.88; Zr -1.67 1.93 2.33; Zr 0.40 -1.25 3.23; Al -1.16 -0.78 -3.23; Zr 3.23 -0.79 1.25; Al 1.45 2.69 -1.83"}}}, "+6": {"mean_from_its_crystal_eV": {"r²SCAN": 5.14, "r²SCAN+rVV10": 5.04, "PBEsol": 4.9}, "mean_from_the_free_atom_eV": {"r²SCAN+rVV10": -2.92, "PBEsol": -3.88, "HSE06": -2.76, "DD-PBE0": -2.82}, "r²SCAN_lowest_sites": {"cell 2": {"from_its_crystal_eV": 3.98, "charge_correction_in_that_eV": 2.92, "film's_bonds_changed": {"broken": {"Al–O": 2, "Zr–O": 4}, "made": {"Al–O": 4, "Zr–O": 5}}, "neighbours_Å": "O 1.73, O 1.89, O 1.91, O 1.93, O 2.00, O 2.18", "guest's_Bader_charge_e": 2.84, "cell's_moment_μB": 1.0, "guest's_Hirshfeld_moment_μB": 0.69, "highest_filled_level": {"over_the_film's_valence_edge_eV": 0.1, "share_on_the_guest": 0.5}, "lowest_empty_level": {"over_the_film's_valence_edge_eV": 1.35, "share_on_the_guest": 0.51}}}}}, "run_times": ["the guest's starting places, by geometry alone, 2 runs: 5 to 7 s each on 4 vCPUs (AMD EPYC 9755).", "relaxations with a learned potential, and not DFT, 28 runs (111 atoms): 7 to 30 s each on one shared H100.", "relaxations at each charge, in r²SCAN at the searches' cutoff, in our DFT code, 2 runs (111 atoms): 375 to 379 s each on one H100.", "relaxations at each charge, in r²SCAN at the searches' cutoff, in our DFT code, 14 runs (111 atoms): 439 to 2,029 s each on 4 vCPUs (AMD EPYC 9755).", "relaxations of the film with the guest taken out, in r²SCAN at the searches' cutoff, in our DFT code, 7 runs (110 atoms): 183 to 1,095 s each on 4 vCPUs (AMD EPYC 9755).", "single points in r²SCAN, with the search for lower states, in our DFT code, 8 runs (110 atoms): 69 to 413 s each on 8 vCPUs (AMD EPYC 9755).", "single points in r²SCAN, then r²SCAN+rVV10, then PBEsol, with the search for lower states, in our DFT code, 16 runs (110 to 111 atoms): 90 to 421 s each on 8 vCPUs (AMD EPYC, AMD EPYC 9755).", "single points in HSE06, then DD-PBE0, with the search for lower states, in our DFT code, 2 runs (110 atoms): 14 to 20 s each on one H200.", "single points in HSE06, then DD-PBE0, with the search for lower states, in our DFT code, 14 runs (111 atoms): 26 to 40 s each on one H100.", "the free atom in r²SCAN, in our DFT code (1 atoms): 25 s on 8 vCPUs (AMD EPYC).", "the free atom in r²SCAN+rVV10, in our DFT code (1 atoms): 38 s on 8 vCPUs (AMD EPYC).", "the free atom in PBEsol, in our DFT code (1 atoms): 18 s on 8 vCPUs (AMD EPYC).", "the free atom in HSE06, in our DFT code (1 atoms): 29 s on 8 vCPUs (AMD EPYC).", "the free atom in DD-PBE0, in our DFT code (1 atoms): 44 s on 8 vCPUs (AMD EPYC 9755).", "the guest's own crystal, relaxed in r²SCAN, in our DFT code (2 atoms): 18 s on 8 vCPUs (AMD EPYC).", "the guest's own crystal, relaxed in r²SCAN+rVV10, in our DFT code (2 atoms): 19 s on 8 vCPUs (AMD EPYC).", "the guest's own crystal, relaxed in PBEsol, in our DFT code (2 atoms): 13 s on 8 vCPUs (AMD EPYC)."]}